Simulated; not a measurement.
{"formula": "TlNi(SO4)2", "space_group": "C2/m", "property": "band gap", "method": {"name": "HSE06, without phonons or spin–orbit coupling", "program": "dft", "known_error": "In our tests on 44 magnetic insulators of 3d metals, HSE06 missed the measured gap, mostly an edge of absorption, by 0.7 eV on average, and was usually too wide."}, "notes": ["The least direct gap is taken within one spin.", "Spin–orbit coupling, which is left out, may narrow or close this gap.", "In our tests on 202 insulators with thallium, it took 0.15 eV off the gap in the median, and up to 1.0.", "HSE06's band edges were sought on its k-mesh, at points where the ground state's bands lie at or near their edges, and where its own levels pointed to a narrower gap. So a place that symmetry doesn't fix is usually taken from those bands, and is only rough.", "HSE06 can hold up moments and open a false gap in a compound that is really a metal, as many with one d electron or a mixed valence are.", "HSE06 with spin–orbit coupling isn't set up here for magnets.", "Coordinates of k are in the reciprocal axes of the conventional cell.", "The remaining notes are on the crystal's structure and ground state.", "r²SCAN+U can choose the wrong magnetic order, or give one to a crystal that really has none."], "caution": "The crystal's structure or ground state is in some doubt; see the notes after the results.", "values": {"band_gap_eV": 0.54, "gap_type": "indirect", "valence_top_at": "near k = (0.5, 0.17, −0.5)", "conduction_bottom_at": "near k = (0, 0.5, 0)", "least_direct_gap_eV": 0.59, "least_direct_gap_at": "near k = (0, 0.5, 0)", "band_gap_with_spin_orbit_eV": null, "sizes_of_the_largest_moments_within_atomic_spheres_μB": {"Ni": 1.34}}, "structure": {"cell": {"a": 8.205, "b": 5.13, "c": 8.086, "beta": 94.13}, "sites": [["Tl", "2a", 0, 0, 0], ["Ni", "2c", 0, 0, 0.5], ["S", "4i", 0.3742, 0, 0.6873], ["O", "4i", 0.2463, 0, 0.5531], ["O", "4i", 0.3171, 0, 0.8545], ["O", "8j", 0.0198, 0.2636, 0.3259]], "relaxed_in": "r²SCAN+U (U = 2.4 eV on Ni)", "starting_structure": "a calculated one from the Alexandria database"}, "ground_state": {"method": "r²SCAN+U", "program": "dft", "energy_above_hull_meV_per_atom": 86, "band_gap_eV": 0.0, "band_gap_with_spin_orbit_eV": 0.0, "magnetic_order": "ferromagnetic", "kind_of_order_is_decided_in_this_method": false}, "notes_on_the_results": {"notes": ["Both edges belong to the majority spin.", "The structure was relaxed as a metal's, since r²SCAN+U leaves it no gap.", "The remaining notes are on the crystal's structure and ground state.", "Started from a learned potential's guess instead, DFT relaxes the crystal into another form, with space group C2/m and 12.76 Å³ per atom, which is 31 meV per atom lower, and which the energy above the hull doesn't count.", "The magnetic order is undecided, since the lowest states are too close to rank with confidence.", "The crystal comes out as a metal with its U, which suits insulators: a U favours moments, and an order of charges or orbitals that would open a gap can be missed."]}, "run_times": {"this_property": ["HSE06 single point with band energies, 3 runs (12 atoms, 108 k-points, bands at 7 k-points, spin-polarised): 33 to 53 s each on 16 vCPUs (AMD EPYC), summing to 2.1 min.", "PBEsol+U single point, 2 runs (12 atoms, 18 k-points, spin-polarised): 8 to 9 s each on 4 vCPUs (Intel Xeon).", "PBEsol+U search for the lowest filling of the orbitals (12 atoms, 18 k-points, spin-polarised, light settings): 9 s on 4 vCPUs (Intel Xeon).", "Together these used 35 vCPU-minutes."]}}